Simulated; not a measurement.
{"formula": "Ti4GaGeN2", "space_group": "P-6m2", "property": "Bader charges", "method": {"name": "r²SCAN, with Bader's analysis of the density", "program": "our DFT code", "known_error": "In our tests on over 100 crystals, our DFT code's and VASP's mean charges of an element differed by 0.01 e in the median, and by about 0.3 e at most, in perchlorates, where our DFT code's match a calculation with all the electrons."}, "notes": ["A Bader charge is not an oxidation state: in a salt it's usually smaller, and in an alloy it also counts how the atoms share the space.", "Our own script averages the atoms' charges, and gives any maximum of the density on a bond between two like atoms of a non-metal or metalloid to those atoms.", "Electrons between the atoms, as in an electride, count as an atom's unless the density has a maximum there."], "structure": {"cell": {"a": 3.012, "c": 13.043}, "sites": [["Ti", "2g", 0, 0, 0.3424], ["Ti", "2h", "1/3", "2/3", 0.1655], ["Ga", "1a", 0, 0, 0], ["Ge", "1d", "1/3", "2/3", 0.5], ["N", "2i", "2/3", "1/3", 0.2525]], "relaxed_in": "r²SCAN", "starting_structure": "a calculated one from the Open Quantum Materials Database"}, "values": {"mean_charges_e": {"Ti": 1.47, "Ga": -1.0, "Ge": -1.09, "N": -1.9}, "mean_basin_volumes_Å3": {"Ti": 9.6, "Ga": 20.9, "Ge": 20.5, "N": 11.4}}, "ground_state": {"method": "r²SCAN", "program": "our DFT code", "energy_above_hull_meV_per_atom": 28, "magnetic_order": "none"}, "run_times": {"this_property": ["Our DFT code, r²SCAN single point with Bader charges (8 atoms, 1,024 k-points): 31 s on 4 vCPUs (AMD EPYC)."]}}